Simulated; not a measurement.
{"formula": "LaBiCu2O2Se2", "space_group": "P4mm", "property": "band gap under pressure", "method": {"name": "r²SCAN, from cells of slightly less and more volume with the shape and atoms relaxed, at 0 K", "program": "dft", "known_error": "In our tests of r²SCAN on nine mostly stiff crystals without moments, the gap's dE/d ln V was on average 1.0 eV from the measured one and its dE/dP 7 meV per GPa, though a soft crystal's error per GPa can be many times that."}, "notes": ["The remaining notes are on the crystal's structure and ground state.", "r²SCAN binds monovalent Cu in oxides too weakly against divalent Cu and the metal, by about 0.1 eV for each Cu atom in our test against measurement. So it makes Cu₂O unstable against CuO and Cu, though the real one is stable.", "The ground state's two gaps alone don't show whether spin–orbit coupling has inverted the bands.", "r²SCAN puts Cu's and Ag's filled d levels too high, so such a compound's gap is typically 0.6 to 1.1 eV too narrow, and can close.", "With spin–orbit coupling a gap in r²SCAN is usually too narrow, unless the bands are inverted, so it needn't be nearer the real one than the gap without."], "caution": "Some of these results are doubtful; see the notes after them.", "values": {"gap_slope_with_pressure_meV_per_GPa": 65.1, "gap_slope_with_log_volume_eV": -5.2, "least_direct_gap_slope_with_log_volume_eV": -5.4, "hydrostatic_bulk_modulus_GPa": 79.9}, "structure": {"cell": {"a": 3.994, "c": 8.902}, "sites": [["La", "1a", 0, 0, 0], ["Bi", "1b", 0.5, 0.5, 0.2795], ["Cu", "2c", 0.5, 0, 0.6483], ["O", "2c", 0.5, 0, 0.1498], ["Se", "1a", 0, 0, 0.4843], ["Se", "1b", 0.5, 0.5, 0.8223]], "relaxed_in": "r²SCAN", "starting_structure": "a calculated one from the Open Quantum Materials Database"}, "ground_state": {"method": "r²SCAN", "program": "dft", "energy_above_hull_meV_per_atom": 8, "band_gap_eV": 0.44, "band_gap_with_spin_orbit_eV": 0.22, "magnetic_order": "none"}, "notes_on_the_results": {"notes": ["With 2% less and more volume (steps of 0.02 in ln V), and the shape and atoms relaxed, the pressure changes by +1.68 and −1.51 GPa, which is a bulk modulus of 79.9 GPa. Each 1% of volume changes a by 0.24% and c by 0.53%.", "The r²SCAN gap changes by +105 meV when squeezed and by −104 meV when stretched, so dE/d ln V is −5.20 eV and dE/dP is 65.1 meV per GPa.", "The least direct gap changes by +109 meV when squeezed and by −107 meV when stretched, so its dE/d ln V is −5.40 eV and its dE/dP is 67.6 meV per GPa.", "Spin–orbit coupling more than halves the gap in r²SCAN, so these values, which leave it out, may be far off."]}, "run_times": {"this_property": ["r²SCAN relaxation in a fixed cell, 5 runs (8 atoms, 294 k-points): from 12 s (1 step) to 31 s (5 steps) on 4 vCPUs (AMD EPYC), summing to 1.7 min.", "r²SCAN single point with band energies, 3 runs (8 atoms, bands at 25 k-points): from 8 s to 10 s (both of those: 192 k-points) on 4 vCPUs (AMD EPYC), summing to 26 s.", "Together these used 8.7 vCPU-minutes."]}}